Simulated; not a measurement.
{"formula": "YMn4P2", "space_group": "P4_2/mnm", "property": "electric field gradients and quadrupole couplings", "method": {"name": "r²SCAN", "program": "dft", "known_error": "In our tests on 74 crystals, none a known magnet or with a U, 83 quadrupole couplings lay typically 10% from the measured ones, but small ones can be far off, and in four salts with nearly degenerate d orbitals Fe's Mössbauer splittings were mostly 1.6 to 3 times too large."}, "notes": ["The gradients are for atoms at rest. Vzz is the tensor's principal value of largest size. A coupling is the size of eQVzz/h, for the isotope's tabulated quadrupole moment Q (Stone, IAEA, INDC(NDS)-0833, 2021).", "The gradients are those of the magnetic state, whose order, uneven filling of the orbitals or slight distortion can give a site a gradient or an asymmetry that the structure's symmetry forbids. Where it makes a site's atoms differ, the largest is given. An NQR line leaves out the hyperfine field of that order, which would split it.", "The remaining notes are on the crystal's structure and ground state.", "r²SCAN can give a metal moments that are too large, or that the real one lacks, and can choose the wrong order."], "caution": "Some of these results are doubtful; see the notes after them.", "structure": {"cell": {"a": 7.351, "c": 3.778}, "sites": [["Y", "2a", 0, 0, 0], ["Mn", "8i", 0.1579, 0.5869, 0], ["P", "4f", 0.2894, 0.2894, 0]], "relaxed_in": "r²SCAN", "starting_structure": "a calculated one, made by putting other elements into a structure from the Materials Project or the Crystallography Open Database and relaxing it with the learned potential PET-OMat"}, "values": {"sites": {"Y": {"Vzz_1e21_V_per_m2": -1.03, "asymmetry": 0.25}, "Mn": {"Vzz_1e21_V_per_m2": -3.67, "asymmetry": 0.34, "Vzz_axis": "at right angles to c (towards a neighbouring Mn)", "isotope": "55Mn", "quadrupole_coupling_size_MHz": 29.3, "highest_NQR_line_MHz": 8.58}, "P": {"Vzz_1e21_V_per_m2": 0.39, "asymmetry": 0.69}}}, "ground_state": {"method": "r²SCAN", "program": "dft", "energy_above_hull_meV_per_atom": 25, "magnetic_order": "antiferromagnetic"}, "notes_on_the_results": {"notes": ["By Löwdin's projections, Mn's d orbitals hold 5.79 electrons, and dxy + dx²−y² − (dxz + dyz)/2 − dz² is −0.17, with z along the axis of Vzz. These counts move charge from anions to cations, so they compare only between sites with like neighbours, and to about 0.03 electron. A positive imbalance makes Vzz more positive, but uneven p orbitals, which aren't counted, often outweigh it.", "At Y and P, a coarser mesh of k-points may change the gradient by up to a quarter, or by 0.04 × 10²¹ V/m² where it is small.", "The remaining notes are on the crystal's structure and ground state.", "The crystal's relaxation began in space group Pnnm with 14 atoms in the primitive cell, and ended within 0.03 Å of the higher symmetry of space group P4_2/mnm."]}, "run_times": {"this_property": ["r²SCAN single point with electric field gradients, 2 runs (14 atoms, spin-polarised): 59 s (450 k-points) and 78 s (864 k-points) on 16 vCPUs (AMD EPYC).", "r²SCAN single point (14 atoms, 450 k-points, spin-polarised): 44 s on 16 vCPUs (AMD EPYC).", "Together these used 48 vCPU-minutes."]}}